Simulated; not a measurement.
{"formula": "HfSnSi2O7", "space_group": "C2", "property": "point defect", "of": {"defect": "interstitial H"}, "method": {"name": "HSE06 supercell at one k-point, with the atoms held where r²SCAN left them after a search in PBEsol, and corrected for its size", "program": "VASP 6.6.1, with our DFT code for the band gap and the permittivities, and pydefect 0.10.1 for the correction", "known_error": "Hydrogen's levels were 0.09 eV from measured ones on average in eight semiconductors, though in wide gaps it came out deep where a shallow state is also seen."}, "notes": ["Charges from +1 to −1 were calculated, in a supercell of 88 atoms whose images lie 10.6 Å apart. There, at one mean-value k-point, away from Γ, VASP relaxed twelve defect structures with PBEsol, and then, with r²SCAN, the best at each charge that the defect held. A relaxation stops, often at its first step in the second functional, once it is predicted to gain under 4 meV more in the first or 8 meV in the second, and that gain is counted. One that runs out of steps may have up to 50 meV left. The size correction (after Kumagai and Oba) uses a static permittivity of 11 to 68 by axis.", "Only its likeliest places were calculated, so a lower one may have been missed. Only the nearest neighbours are listed, so longer bonds may be left out.", "The remaining notes are on the crystal's structure and ground state.", "The gap in r²SCAN is typically 20 to 30% too narrow, by our tests."], "caution": "Some of these results are doubtful; see the notes after them.", "structure": {"cell": {"a": 7.013, "b": 8.667, "c": 4.661, "beta": 100.49}, "sites": [["Hf", "2a", 0, 0, 0], ["Sn", "2a", 0, 0.3931, 0], ["Si", "4c", 0.2111, 0.6812, 0.428], ["O", "2b", 0, 0.6268, 0.5], ["O", "4c", 0.1373, 0.1926, 0.2632], ["O", "4c", 0.1808, 0.8404, 0.2381], ["O", "4c", 0.2081, 0.0447, 0.7575]], "relaxed_in": "r²SCAN", "starting_structure": "a calculated one from the Open Quantum Materials Database"}, "values": {"host_band_gap_eV": 4.16, "stable_charges": [1, -1], "transition_levels": [{"charges": "+1/-1", "above_valence_band_eV": 2.13, "below_conduction_band_eV": 2.03}]}, "ground_state": {"method": "r²SCAN", "program": "our DFT code", "energy_above_hull_meV_per_atom": 97, "magnetic_order": "none"}, "notes_on_the_results": {"notes": ["VASP then ran HSE06 on four of the defect's structures and on the perfect cell, with the atoms held. Those are the states that were stable in r²SCAN or might become so, and the hybrid hasn't tested any other charge. The valence-band top is the perfect cell's highest level, moved by r²SCAN's step from its k-point to the true top, and the gap of 4.2 eV is HSE06's by our DFT code. These values leave out spin–orbit coupling, which narrows the ground state's gap by 0.04 eV.", "As the Fermi level rises through the gap, the defect's charge goes from +1 to −1. (+1/−1) lies 2.13 eV above the valence-band top and 2.03 eV below the conduction-band bottom. It takes more than one electron at once (negative U), and there the charge 0 lies 0.69 eV higher.", "Counting from the valence-band top, the study from r²SCAN's energies, in the same gap, has (+1/−1) at 1.99 eV.", "At a charge of +1, it has 1 O at 0.99 Å. At a charge of −1, it has 2 Sn at 1.94 Å.", "HSE06 often makes so wide a gap too narrow, by a few tenths of an eV or, in the widest, by over 2 eV, so levels may lie further from one edge or both than is given, and one just inside the true gap may be missed."]}, "run_times": {"this_property": ["Our DFT code, r²SCAN single point (11 atoms, 75 k-points): 14 s on 4 vCPUs (Intel Xeon).", "Our DFT code, HSE06 single point (11 atoms, 36 k-points): 23 s on 16 vCPUs (AMD EPYC).", "Our DFT code, r²SCAN single point with band energies (11 atoms, 196 k-points, bands at 4 k-points): 20 s on 4 vCPUs (Intel Xeon).", "Our DFT code, r²SCAN DFPT Γ-point phonons, permittivity and Born charges with their ground state (11 atoms, 75 k-points, further k-points of its own for the field's response): 23 s on 16 vCPUs (AMD EPYC).", "pydefect, finite-size charge corrections, 21 runs: 2 to 5 s each on 4 vCPUs (AMD EPYC), summing to 59 s.", "Its runs, timed or not, include those on the perfect crystal, and the semilocal search for the defect's structures."]}}